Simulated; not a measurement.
{"formula": "ScZrFeIr", "space_group": "F-43m", "property": "magnetic ordering temperature, exchange couplings and magnons", "method": {"name": "r²SCAN linear response, with a classical Monte Carlo", "program": "The DFT code and UppASD 6.0.2"}, "notes": ["The spins are turned slightly, with all the electrons free to relax, and the energy is mapped on E = −Σ J e·e over pairs of unit vectors, so a positive J favours parallel spins.", "The model leaves out anisotropy, which can hold a collinear order against a small gain.", "The Curie–Weiss temperature is much rougher than an ordering temperature, and can have the wrong sign where couplings compete.", "A coupling's neighbours are the number of such pairs that an atom of its first site has, on average.", "The values leave out spin–orbit coupling.", "The remaining notes are on the crystal's structure and ground state.", "r²SCAN puts the magnetic metals Cr, Fe and Co too low in energy beside many of their compounds, so one that has been made can seem unstable, most of all where that element is among its competing phases.", "r²SCAN can give a metal moments that are too large, or that the real one lacks, and can choose the wrong order."], "caution": "Some of these results are doubtful; see the notes after them.", "structure": {"cell": {"a": 6.428}, "sites": [["Sc", "4a", 0, 0, 0], ["Zr", "4b", 0.5, 0.5, 0.5], ["Fe", "4c", 0.25, 0.25, 0.25], ["Ir", "4d", 0.75, 0.75, 0.75]], "relaxed_in": "r²SCAN", "starting_structure": "a calculated one from the Alexandria database"}, "values": {"neel_temperature_K": null, "mean_field_temperature_K": null, "curie_weiss_temperature_K": 116, "model_keeps_the_order": false, "magnon_bandwidth_meV": null, "mean_spins_by_hirshfeld_partitioning_μB": {"Fe": 1.47}, "chief_couplings": [{"pair": "Fe–Fe", "distance_Å": 4.55, "neighbours": 12, "spins": "67% opposed", "J_meV": -3.6}, {"pair": "Fe–Fe", "distance_Å": 6.43, "neighbours": 6, "spins": "parallel", "J_meV": 13.7}, {"pair": "Fe–Fe", "distance_Å": 7.87, "neighbours": 8, "spins": "parallel", "J_meV": -1.0}, {"pair": "Fe–Fe", "distance_Å": 7.87, "neighbours": 16, "spins": "opposed", "J_meV": -0.7}, {"pair": "Fe–Fe", "distance_Å": 9.09, "neighbours": 8, "spins": "parallel", "J_meV": 0.7}, {"pair": "Fe–Fe", "distance_Å": 9.09, "neighbours": 4, "spins": "parallel", "J_meV": -0.1}, {"pair": "Fe–Fe", "distance_Å": 12.86, "neighbours": 2, "spins": "parallel", "J_meV": -1.6}, {"pair": "Fe–Fe", "distance_Å": 12.86, "neighbours": 4, "spins": "parallel", "J_meV": 1.0}, {"pair": "Fe–Fe", "distance_Å": 14.37, "neighbours": 8, "spins": "parallel", "J_meV": 0.7}, {"pair": "Fe–Fe", "distance_Å": 14.37, "neighbours": 16, "spins": "parallel", "J_meV": 0.1}]}, "ground_state": {"method": "r²SCAN", "program": "dft", "energy_above_hull_meV_per_atom": 95, "magnetic_order": "antiferromagnetic"}, "notes_on_the_results": {"notes": ["In this calculation it is a metal. The spins of Fe are given the atoms' own moments, by Hirshfeld's partitioning, since the DFT code's figure for the moment that turns with each is much smaller, or of the other sign. The magnons depend on that choice, and are rough.", "All of one atom's couplings add up to: Fe +103 meV. In such a sum each counts as positive where it favours this order. The model fades them out between 12 and 24 Å, and each sum is of the faded ones, though the chief couplings are given whole. Pairs that the crystal's symmetry relates have different couplings in this order, which no Heisenberg model on a rigid lattice would give. One cause may be that the order strains the cell, so that the pairs' lengths differ from those listed by up to 0.05 Å. The couplings are therefore averaged, and then add up to: Fe +115 meV. In the model, parallel spins lie 42 meV per spin above this order, with the structure held.", "In the model this order is stable against every small turn, so no spiral, canting or other order lies lower. That is for the averaged couplings. With those that were calculated, a small turn lowers this order's energy markedly, so a canted state or another order may lie lower.", "In a classical Monte Carlo (UppASD) it orders at 358 K, against 444 K in mean field.", "Magnons, by UppASD's linear spin-wave theory without anisotropy: their band is 267 meV wide, and long waves travel at 64 km/s in the fastest direction. The long waves' speed in the slowest direction couldn't be settled. The higher magnons would be broadened by the electrons' spin flips.", "Since the couplings that were calculated leave this order far from stable, neither its ordering temperatures nor its magnons count as values.", "The response is on a k-mesh of 864 points, with a smearing of 0.1 eV.", "A metal's distant couplings converge slowly. In our test on 142 metals of up to 16 atoms, by the force theorem, a k-mesh 1.5 times as fine, with the couplings faded out by 36 Å, changed the mean-field temperature by a median 1%. It changed those stiffnesses and magnon speeds that we would give as values by a median 3%, and one in ten by over 14%, and it reversed the order's stability against small turns in 9 of the metals.", "The remaining notes are on the crystal's structure and ground state.", "In its magnetic order, a distortion strains the crystal by up to 0.4%, which is averaged out in the structure that is given."]}, "run_times": {"this_property": ["r²SCAN single point (8 atoms, 108 k-points, spin-polarised, light settings): 22 s on 4 vCPUs (Intel Xeon).", "r²SCAN single point with exchange couplings (8 atoms, 864 k-points, spin-polarised): 23 min on 16 vCPUs (Intel Xeon).", "UppASD, classical Heisenberg Monte Carlo temperature scan with the model's ground state and spin waves (2 spins and 886 couplings per cell, supercells of some thousands of spins): 6.8 min on 2 vCPUs (AMD EPYC).", "Together these used 6.3 vCPU-hours."]}}